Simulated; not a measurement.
{"formula": "MgZr2Ag", "space_group": "P4mm", "property": "Bader charges", "method": {"name": "r²SCAN, with Bader's analysis of the density", "program": "our DFT code", "known_error": "In our tests on over 100 crystals, our DFT code's and VASP's mean charges of an element differed by 0.01 e in the median, and by about 0.3 e at most, in perchlorates, where our DFT code's match a calculation with all the electrons."}, "notes": ["A Bader charge is not an oxidation state: in a salt it's usually smaller, and in an alloy it also counts how the atoms share the space.", "Our own script averages the atoms' charges, and gives any maximum of the density on a bond between two like atoms of a non-metal or metalloid to those atoms.", "Electrons between the atoms, as in an electride, count as an atom's unless the density has a maximum there."], "caution": "Some of these results are doubtful; see the notes after them.", "values": {"mean_charges_e": {"Mg": 1.2, "Zr": null, "Ag": -1.51}, "mean_basin_volumes_Å3": {"Mg": 9.4, "Zr": 23.0, "Ag": 28.2}, "electrons_outside_the_atoms_per_formula_unit": null}, "structure": {"cell": {"a": 3.196, "c": 8.319}, "sites": [["Mg", "1a", 0, 0, 0], ["Zr", "1a", 0, 0, 0.4507], ["Zr", "1b", 0.5, 0.5, 0.7106], ["Ag", "1b", 0.5, 0.5, 0.2055]], "relaxed_in": "r²SCAN", "starting_structure": "a calculated one from the Alexandria database"}, "ground_state": {"method": "r²SCAN", "program": "our DFT code", "energy_above_hull_meV_per_atom": 8, "magnetic_order": "none"}, "notes_on_the_results": {"notes": ["The density has maxima away from the nuclei, whose 0.28 electrons per formula unit belong to no atom.", "Some are so faint that a small change of the density could remove them. Zr has +0.29 e with them and about +0.15 without, so its charge is not settled."]}, "run_times": {"this_property": ["Our DFT code, r²SCAN single point with Bader charges (4 atoms, 2,420 k-points): 43 s on 4 vCPUs (AMD EPYC)."]}}